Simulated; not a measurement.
{"material": "amorphous Ga₀.₇Si₀.₃O₁.₆₅ on InGaAs₂", "family": "amorphous insulators on silicon, germanium and other cubic channels", "design": {"channel": "InGaAs2", "host": "Ga", "guest": "Si", "share": 0.3, "nitrogen": 0}, "what": "one periodic stack of amorphous Ga₀.₇Si₀.₃O₁.₆₅ and InGaAs₂(001), with two interfaces", "formula": "Ga68In24As40O116Si19", "method": "A stack is periodic, with two abrupt interfaces on InGaAs₂(001), and has no native oxide, interlayer, hydrogen or fixed charge. Both of the channel's faces end in Ga and In. The insulator has just enough extra anions to take the electrons of the faces' cut bonds. The channel is an unstrained, ordered cell of eight atoms, and not a random alloy. The insulator was melted and quenched between the faces by the learned potential PET-MAD, with every mass set to 25 u, under restraints that keep the channel whole, its back bonds free of anions, the anions apart and the film unpolarised. Then r²SCAN relaxed it for up to about eight steps at one k-point, with the channel's inner planes held, and lined up the two sides by the potentials at their atoms. The insulator's edges are medians over 6 cells of the glass alone, which PET-MAD quenched and r²SCAN relaxed. They are from PBE0 with 1/ε∞ of exact exchange, in one snapshot of PET-MAD's zero-point and 300 K vibrations. The channel's edges are HSE06's at r²SCAN's lattice, with the valence edge raised as spin–orbit coupling raises r²SCAN's. The code is our DFT code, but for the channel's lattice and spin–orbit shift and the glass's ε∞, which are VASP's.", "check_against_measurements": {"summary": "This method failed its check, against internal photoemission from one group on 12 channels and photoemission from seven groups on silicon. Between channels, a change in the insulator's conduction edge over the channel's valence edge was 0.68 eV off (root mean square), where 0.5 was allowed and predicting no change gives 0.70. A change of insulator was 0.69 eV off for electrons, against 0.64, and 0.87 for holes, against 0.92. Without silica, both were about twice as far off as predicting no change. Against internal photoemission, the conduction edges of insulators other than silica lay 0.5 eV too low on silicon, on average, and 0.5 eV too high on germanium. Barriers for holes were 0.7 eV too high on average, and Al₂O₃'s and HfO₂'s on silicon 0.9 to 2.3 eV too high. Nine of the alloy channels weren't compared, SiGe among them. The channel's gap, which the barrier for electrons subtracts, is unchecked, as are the density, the permittivity and the bonds.", "properties": {}}, "caveats": ["The potential feels no long-range field, and it sets where the ions near the interface end up, and so the interface's dipole. Melting eight pairs again in r²SCAN moved their mean barriers by up to 0.7 eV, and the standard errors leave that out.", "A stack has a gap if r²SCAN gives it over 0.3 eV at its one k-point. The others are averaged in, and the mean is unsound if they are the majority.", "By our own rule, a cell is partly crystallised if its cations' strongest Bragg peak is over half a perfect crystal's. Glassy ones have 0.15 to 0.4 of it, and some lie between.", "The hybrid's gaps of these glasses can miss those of real films by about 2 eV either way. Silica's is 9.9 eV against a measured 8.9 (Afanas'ev and Stesmans, 2000)."], "this_stack": {"electron_barrier_ev": 1.856, "hole_barrier_ev": 3.657, "r2scan_gap_at_one_k_point_ev": 1.442}, "mean_of_all_stacks": {"electron_barrier_ev": 1.882, "hole_barrier_ev": 3.63, "percent_with_a_gap": 100.0}, "partly_crystallised": false, "strongest_bragg_peak_of_the_cations": 0.151, "mean_atom_of_the_channel_faces": {"bonds_to_insulator_anions": 2.188, "bonds_to_insulator_cations": 0.375, "bonds_along_the_face": 0.0, "share_with_under_four_bonds": 0.062}, "largest_force_left_ev_angstrom": 0.086, "quench_ps": 13.8, "structure_from_learned_potential": {"lattice_angstrom": [[11.782, 0.0, 0.0], [0.0, 11.782, 0.0], [0.0, 0.0, 35.702]], "sites_fractional": [["Ga", 0.0396, 0.0221, 0.4097], ["In", 0.2694, 0.3018, 0.4188], ["Ga", 0.9587, 0.495, 0.4062], ["In", 0.2924, 0.7585, 0.4079], ["Ga", 0.4956, 0.9994, 0.4092], ["In", 0.746, 0.2391, 0.4071], ["Ga", 0.508, 0.506, 0.4053], ["In", 0.7074, 0.7108, 0.4137], ["As", 0.1089, 0.3813, 0.3733], ["As", 0.3747, 0.1397, 0.3757], ["As", 0.1266, 0.8729, 0.373], ["As", 0.3983, 0.6272, 0.3631], ["As", 0.6112, 0.3642, 0.3681], ["As", 0.8938, 0.1194, 0.3714], ["As", 0.6118, 0.8693, 0.3708], ["As", 0.8683, 0.6366, 0.3681], ["Ga", 0.0044, 0.2516, 0.3303], ["In", 0.2513, 0.0061, 0.3312], ["Ga", 0.0007, 0.7542, 0.3306], ["In", 0.2469, 0.501, 0.3305], ["Ga", 0.4928, 0.2452, 0.3292], ["In", 0.7498, 0.9943, 0.331], ["Ga", 0.5067, 0.7557, 0.3263], ["In", 0.7463, 0.4968, 0.329], ["As", 0.1151, 0.125, 0.2887], ["As", 0.385, 0.375, 0.2887], ["As", 0.1151, 0.625, 0.2887], ["As", 0.385, 0.875, 0.2887], ["As", 0.6151, 0.125, 0.2887], ["As", 0.885, 0.375, 0.2887], ["As", 0.6151, 0.625, 0.2887], ["As", 0.885, 0.875, 0.2887], ["Ga", 0.0, 0.0, 0.2475], ["In", 0.25, 0.25, 0.2475], ["Ga", 0.0, 0.5, 0.2475], ["In", 0.25, 0.75, 0.2475], ["Ga", 0.5, 0.0, 0.2475], ["In", 0.75, 0.25, 0.2475], ["Ga", 0.5, 0.5, 0.2475], ["In", 0.75, 0.75, 0.2475], ["As", 0.1151, 0.375, 0.2063], ["As", 0.385, 0.125, 0.2063], ["As", 0.1151, 0.875, 0.2063], ["As", 0.385, 0.625, 0.2063], ["As", 0.6151, 0.375, 0.2063], ["As", 0.885, 0.125, 0.2063], ["As", 0.6151, 0.875, 0.2063], ["As", 0.885, 0.625, 0.2063], ["Ga", 0.0, 0.25, 0.165], ["In", 0.25, 0.0, 0.165], ["Ga", 0.0, 0.75, 0.165], ["In", 0.25, 0.5, 0.165], ["Ga", 0.5, 0.25, 0.165], ["In", 0.75, 0.0, 0.165], ["Ga", 0.5, 0.75, 0.165], ["In", 0.75, 0.5, 0.165], ["As", 0.1151, 0.125, 0.1238], ["As", 0.385, 0.375, 0.1238], ["As", 0.1151, 0.625, 0.1238], ["As", 0.385, 0.875, 0.1238], ["As", 0.6151, 0.125, 0.1238], ["As", 0.885, 0.375, 0.1238], ["As", 0.6151, 0.625, 0.1238], ["As", 0.885, 0.875, 0.1238], ["Ga", 0.0089, 0.9932, 0.0824], ["In", 0.2575, 0.24, 0.0821], ["Ga", 0.0104, 0.4948, 0.0858], ["In", 0.2496, 0.7534, 0.0811], ["Ga", 0.5043, 0.9958, 0.0786], ["In", 0.7567, 0.2418, 0.0848], ["Ga", 0.5047, 0.4972, 0.0819], ["In", 0.7474, 0.7547, 0.0813], ["As", 0.1243, 0.3756, 0.0453], ["As", 0.3849, 0.1145, 0.0353], ["As", 0.1299, 0.886, 0.0383], ["As", 0.3953, 0.6309, 0.0405], ["As", 0.6201, 0.3589, 0.0436], ["As", 0.8936, 0.1247, 0.0438], ["As", 0.6302, 0.8803, 0.0321], ["As", 0.9075, 0.6338, 0.0491], ["Ga", 0.0223, 0.237, 0.0049], ["In", 0.2453, 0.017, 0.9837], ["Ga", 0.0241, 0.7387, 0.0026], ["In", 0.2733, 0.486, 0.0051], ["Ga", 0.4857, 0.2613, 0.0], ["In", 0.7765, 0.016, 0.9936], ["Ga", 0.5435, 0.7139, 0.9981], ["In", 0.7804, 0.4899, 0.0192], ["Ga", 0.1522, 0.1452, 0.4922], ["Ga", 0.3645, 0.3949, 0.5506], ["O", 0.2015, 0.2885, 0.4725], ["O", 0.3144, 0.74, 0.6004], ["O", 0.8922, 0.6303, 0.5556], ["O", 0.1739, 0.5323, 0.7045], ["O", 0.1574, 0.1837, 0.9822], ["Ga", 0.6517, 0.1248, 0.4779], ["O", 0.7371, 0.0021, 0.4984], ["Ga", 0.227, 0.8272, 0.9213], ["Ga", 0.3519, 0.242, 0.6781], ["O", 0.8027, 0.9422, 0.7358], ["O", 0.2268, 0.2407, 0.9093], ["Si", 0.9483, 0.1738, 0.6403], ["O", 0.5444, 0.3918, 0.5671], ["Si", 0.9901, 0.9163, 0.9439], ["O", 0.9882, 0.8526, 0.8328], ["Ga", 0.5435, 0.7699, 0.8378], ["Ga", 0.1175, 0.6325, 0.6721], ["O", 0.3466, 0.912, 0.9409], ["Si", 0.5691, 0.31, 0.6033], ["O", 0.8531, 0.3788, 0.8917], ["Si", 0.4127, 0.1414, 0.5233], ["Ga", 0.1121, 0.3851, 0.5042], ["O", 0.7871, 0.7262, 0.7488], ["O", 0.6127, 0.0854, 0.4302], ["Ga", 0.1978, 0.5252, 0.5857], ["O", 0.043, 0.2404, 0.5175], ["O", 0.103, 0.0372, 0.8411], ["O", 0.627, 0.0202, 0.663], ["O", 0.8331, 0.5443, 0.6268], ["O", 0.7455, 0.7523, 0.6033], ["O", 0.4189, 0.9637, 0.7002], ["Ga", 0.9225, 0.4406, 0.9313], ["Ga", 0.6853, 0.8588, 0.7627], ["Ga", 0.7934, 0.9984, 0.5489], ["Si", 0.3123, 0.2046, 0.8774], ["Ga", 0.4418, 0.4999, 0.6344], ["Ga", 0.526, 0.991, 0.5875], ["Si", 0.1076, 0.6228, 0.4579], ["O", 0.0118, 0.1569, 0.5978], ["O", 0.9157, 0.9403, 0.5777], ["O", 0.4176, 0.0254, 0.5513], ["Ga", 0.5899, 0.4962, 0.5301], ["O", 0.241, 0.1552, 0.6592], ["O", 0.5111, 0.1399, 0.8161], ["Si", 0.0639, 0.9222, 0.8626], ["Ga", 0.2726, 0.968, 0.5354], ["Ga", 0.5429, 0.2423, 0.8508], ["O", 0.222, 0.6744, 0.9265], ["O", 0.2712, 0.2089, 0.8345], ["O", 0.1433, 0.0568, 0.5378], ["O", 0.1285, 0.6384, 0.5597], ["Ga", 0.3462, 0.8338, 0.6916], ["O", 0.3466, 0.0655, 0.8787], ["O", 0.5686, 0.9597, 0.7744], ["O", 0.8279, 0.1086, 0.639], ["O", 0.7351, 0.8306, 0.5349], ["O", 0.5458, 0.8195, 0.5801], ["O", 0.5256, 0.9319, 0.8463], ["O", 0.3794, 0.5484, 0.6767], ["O", 0.6459, 0.2073, 0.891], ["O", 0.0948, 0.5535, 0.6256], ["O", 0.573, 0.6143, 0.8592], ["Ga", 0.9931, 0.6342, 0.5928], ["Ga", 0.4427, 0.9425, 0.898], ["O", 0.4445, 0.7804, 0.8823], ["Ga", 0.703, 0.6222, 0.6327], ["O", 0.951, 0.794, 0.9611], ["Ga", 0.2505, 0.0541, 0.8322], ["O", 0.3941, 0.8971, 0.4334], ["O", 0.1439, 0.9757, 0.6259], ["O", 0.1056, 0.735, 0.484], ["O", 0.7077, 0.1381, 0.9605], ["O", 0.1161, 0.6193, 0.9874], ["O", 0.6819, 0.9965, 0.5852], ["O", 0.0195, 0.8476, 0.7577], ["Ga", 0.1855, 0.8181, 0.6161], ["O", 0.5645, 0.1741, 0.5955], ["O", 0.9801, 0.9328, 0.8989], ["Si", 0.1367, 0.5803, 0.9432], ["O", 0.5569, 0.8647, 0.4924], ["Ga", 0.4191, 0.8172, 0.4777], ["Ga", 0.7079, 0.3564, 0.8934], ["Ga", 0.0645, 0.0079, 0.5799], ["O", 0.4354, 0.4866, 0.5131], ["O", 0.4006, 0.3792, 0.9796], ["O", 0.3522, 0.9677, 0.8022], ["O", 0.2159, 0.7692, 0.6666], ["O", 0.5241, 0.5163, 0.795], ["O", 0.7043, 0.3163, 0.6157], ["O", 0.4249, 0.7161, 0.7986], ["Ga", 0.9469, 0.2364, 0.5566], ["O", 0.5344, 0.1669, 0.5061], ["O", 0.8475, 0.3942, 0.4235], ["O", 0.8102, 0.1564, 0.5566], ["O", 0.9511, 0.4253, 0.5002], ["O", 0.7524, 0.2394, 0.4667], ["O", 0.0257, 0.1095, 0.6704], ["Ga", 0.7204, 0.1433, 0.6047], ["O", 0.998, 0.3239, 0.9593], ["O", 0.4259, 0.2854, 0.8828], ["Si", 0.4967, 0.0051, 0.8085], ["O", 0.9031, 0.3802, 0.5727], ["O", 0.1842, 0.8645, 0.8746], ["Ga", 0.1282, 0.8346, 0.7188], ["O", 0.3931, 0.5106, 0.9091], ["O", 0.6465, 0.5969, 0.0025], ["Ga", 0.4518, 0.3818, 0.9285], ["O", 0.6181, 0.385, 0.8479], ["O", 0.4836, 0.3515, 0.6362], ["O", 0.8079, 0.5043, 0.9606], ["O", 0.1584, 0.8691, 0.5653], ["O", 0.3756, 0.6793, 0.4592], ["O", 0.6105, 0.4282, 0.927], ["O", 0.171, 0.7612, 0.8035], ["O", 0.186, 0.5219, 0.4809], ["O", 0.2759, 0.7966, 0.7366], ["Ga", 0.8424, 0.3935, 0.6211], ["O", 0.935, 0.3067, 0.6484], ["Si", 0.6067, 0.138, 0.9309], ["O", 0.9834, 0.5741, 0.4492], ["O", 0.743, 0.5379, 0.8155], ["O", 0.4784, 0.164, 0.6771], ["O", 0.671, 0.6409, 0.6809], ["O", 0.3131, 0.0869, 0.4959], ["O", 0.9576, 0.665, 0.7992], ["O", 0.9268, 0.0167, 0.9652], ["Si", 0.4894, 0.0304, 0.6684], ["Si", 0.1514, 0.0554, 0.6653], ["Ga", 0.804, 0.6652, 0.7961], ["Ga", 0.729, 0.9484, 0.6901], ["Si", 0.6628, 0.7545, 0.5652], ["O", 0.2012, 0.4553, 0.9515], ["Si", 0.6922, 0.867, 0.4916], ["O", 0.5477, 0.6058, 0.617], ["O", 0.1293, 0.9197, 0.9514], ["O", 0.6082, 0.5825, 0.4339], ["O", 0.6775, 0.7727, 0.8086], ["Ga", 0.6612, 0.5559, 0.9521], ["O", 0.6241, 0.8399, 0.7127], ["O", 0.7569, 0.8042, 0.4594], ["Si", 0.0357, 0.7766, 0.7984], ["O", 0.0904, 0.0672, 0.453], ["O", 0.4404, 0.9746, 0.629], ["O", 0.025, 0.5497, 0.9201], ["O", 0.8427, 0.8615, 0.6685], ["Ga", 0.346, 0.5324, 0.4719], ["O", 0.3876, 0.4362, 0.4332], ["Ga", 0.8217, 0.3797, 0.4735], ["O", 0.732, 0.4532, 0.5111], ["Ga", 0.1511, 0.3035, 0.9463], ["Ga", 0.1719, 0.7531, 0.5287], ["O", 0.1708, 0.6372, 0.4186], ["O", 0.4715, 0.7546, 0.6695], ["O", 0.173, 0.9712, 0.6998], ["O", 0.0216, 0.7309, 0.6988], ["O", 0.5091, 0.2234, 0.9493], ["Ga", 0.8784, 0.8461, 0.6192], ["O", 0.3632, 0.244, 0.5471], ["O", 0.3473, 0.5405, 0.7509], ["O", 0.5271, 0.66, 0.7365], ["Si", 0.3033, 0.4915, 0.7097], ["Si", 0.4528, 0.605, 0.7696], ["Ga", 0.466, 0.6389, 0.9022], ["O", 0.1988, 0.413, 0.5481], ["O", 0.3445, 0.4881, 0.5937], ["Si", 0.5762, 0.7189, 0.6992], ["Ga", 0.4574, 0.7427, 0.6161], ["O", 0.318, 0.3553, 0.7083], ["O", 0.3088, 0.8305, 0.5145], ["O", 0.6309, 0.6362, 0.5465], ["Si", 0.6163, 0.5157, 0.8289], ["O", 0.5596, 0.676, 0.9442], ["Ga", 0.3035, 0.8146, 0.7871], ["Ga", 0.8667, 0.4938, 0.5376], ["O", 0.0162, 0.7677, 0.6184], ["O", 0.5611, 0.015, 0.9205], ["Ga", 0.8944, 0.8062, 0.7221]]}, "structure_after_r2scan": {"lattice_angstrom": [[11.782, 0.0, 0.0], [0.0, 11.782, 0.0], [0.0, 0.0, 35.702]], "sites_fractional": [["Ga", 0.0352, 0.0219, 0.4102], ["In", 0.2662, 0.3024, 0.4197], ["Ga", 0.9549, 0.4937, 0.407], ["In", 0.2892, 0.7604, 0.4087], ["Ga", 0.4922, 0.9996, 0.4098], ["In", 0.7428, 0.2392, 0.4081], ["Ga", 0.5046, 0.5054, 0.4064], ["In", 0.7037, 0.7088, 0.4153], ["As", 0.106, 0.3801, 0.3742], ["As", 0.3735, 0.1415, 0.3762], ["As", 0.1237, 0.8736, 0.3735], ["As", 0.3953, 0.6273, 0.3641], ["As", 0.6085, 0.3645, 0.369], ["As", 0.8911, 0.1207, 0.372], ["As", 0.6092, 0.8681, 0.3718], ["As", 0.8664, 0.6379, 0.3692], ["Ga", 0.003, 0.251, 0.3304], ["In", 0.2509, 0.0061, 0.3316], ["Ga", 0.9996, 0.753, 0.3308], ["In", 0.245, 0.4994, 0.3311], ["Ga", 0.4926, 0.2449, 0.3294], ["In", 0.7484, 0.9935, 0.3316], ["Ga", 0.5053, 0.7542, 0.3268], ["In", 0.7457, 0.4969, 0.3298], ["As", 0.1151, 0.125, 0.2887], ["As", 0.385, 0.375, 0.2887], ["As", 0.1151, 0.625, 0.2887], ["As", 0.385, 0.875, 0.2887], ["As", 0.6151, 0.125, 0.2887], ["As", 0.885, 0.375, 0.2887], ["As", 0.6151, 0.625, 0.2887], ["As", 0.885, 0.875, 0.2887], ["Ga", 0.0, 0.0, 0.2475], ["In", 0.25, 0.25, 0.2475], ["Ga", 0.0, 0.5, 0.2475], ["In", 0.25, 0.75, 0.2475], ["Ga", 0.5, 0.0, 0.2475], ["In", 0.75, 0.25, 0.2475], ["Ga", 0.5, 0.5, 0.2475], ["In", 0.75, 0.75, 0.2475], ["As", 0.1151, 0.375, 0.2063], ["As", 0.385, 0.125, 0.2063], ["As", 0.1151, 0.875, 0.2063], ["As", 0.385, 0.625, 0.2063], ["As", 0.6151, 0.375, 0.2063], ["As", 0.885, 0.125, 0.2063], ["As", 0.6151, 0.875, 0.2063], ["As", 0.885, 0.625, 0.2063], ["Ga", 0.0, 0.25, 0.165], ["In", 0.25, 0.0, 0.165], ["Ga", 0.0, 0.75, 0.165], ["In", 0.25, 0.5, 0.165], ["Ga", 0.5, 0.25, 0.165], ["In", 0.75, 0.0, 0.165], ["Ga", 0.5, 0.75, 0.165], ["In", 0.75, 0.5, 0.165], ["As", 0.1151, 0.125, 0.1238], ["As", 0.385, 0.375, 0.1238], ["As", 0.1151, 0.625, 0.1238], ["As", 0.385, 0.875, 0.1238], ["As", 0.6151, 0.125, 0.1238], ["As", 0.885, 0.375, 0.1238], ["As", 0.6151, 0.625, 0.1238], ["As", 0.885, 0.875, 0.1238], ["Ga", 0.006, 0.9944, 0.0824], ["In", 0.2555, 0.2411, 0.0821], ["Ga", 0.0079, 0.4958, 0.086], ["In", 0.2486, 0.7538, 0.0813], ["Ga", 0.5009, 0.9968, 0.0789], ["In", 0.7532, 0.2445, 0.0846], ["Ga", 0.5029, 0.4971, 0.0817], ["In", 0.7448, 0.7563, 0.0813], ["As", 0.1152, 0.3713, 0.0453], ["As", 0.3753, 0.1097, 0.0355], ["As", 0.121, 0.8804, 0.038], ["As", 0.387, 0.6258, 0.0405], ["As", 0.613, 0.3569, 0.0425], ["As", 0.886, 0.1212, 0.0438], ["As", 0.62, 0.8768, 0.0324], ["As", 0.902, 0.6309, 0.049], ["Ga", 0.011, 0.2337, 0.005], ["In", 0.2291, 0.01, 0.984], ["Ga", 0.0149, 0.7306, 0.0021], ["In", 0.26, 0.4834, 0.0051], ["Ga", 0.4734, 0.2583, 0.0007], ["In", 0.7618, 0.0136, 0.9948], ["Ga", 0.5314, 0.7096, 0.9985], ["In", 0.7723, 0.4895, 0.0187], ["Ga", 0.1428, 0.1456, 0.4935], ["Ga", 0.3582, 0.3973, 0.5524], ["O", 0.1918, 0.2881, 0.4728], ["O", 0.3002, 0.7385, 0.6029], ["O", 0.8789, 0.628, 0.5581], ["O", 0.1528, 0.5268, 0.7059], ["O", 0.1439, 0.1777, 0.9814], ["Ga", 0.6455, 0.1241, 0.479], ["O", 0.7294, 0.0003, 0.4998], ["Ga", 0.2091, 0.8202, 0.9209], ["Ga", 0.3196, 0.2282, 0.6888], ["O", 0.7825, 0.9348, 0.739], ["O", 0.198, 0.2344, 0.9063], ["Si", 0.9311, 0.1681, 0.6421], ["O", 0.5331, 0.3928, 0.5674], ["Si", 0.9728, 0.9057, 0.944], ["O", 0.9663, 0.8355, 0.8343], ["Ga", 0.5241, 0.7615, 0.8402], ["Ga", 0.0977, 0.6274, 0.6735], ["O", 0.3281, 0.9041, 0.9412], ["Si", 0.5645, 0.3148, 0.6041], ["O", 0.8352, 0.3718, 0.8918], ["Si", 0.4031, 0.1417, 0.5244], ["Ga", 0.1063, 0.3861, 0.505], ["O", 0.7655, 0.7179, 0.7503], ["O", 0.6089, 0.0849, 0.4312], ["Ga", 0.1869, 0.5215, 0.5878], ["O", 0.0384, 0.2416, 0.5197], ["O", 0.0776, 0.024, 0.8394], ["O", 0.607, 0.0229, 0.6687], ["O", 0.8168, 0.5419, 0.6304], ["O", 0.7319, 0.7508, 0.6061], ["O", 0.3935, 0.9626, 0.7016], ["Ga", 0.9073, 0.4348, 0.9309], ["Ga", 0.6645, 0.8509, 0.7652], ["Ga", 0.7848, 0.9956, 0.5503], ["Si", 0.2905, 0.1966, 0.8769], ["Ga", 0.4308, 0.4982, 0.6379], ["Ga", 0.5143, 0.9971, 0.5899], ["Si", 0.1026, 0.6234, 0.4591], ["O", 0.0005, 0.1528, 0.6004], ["O", 0.9035, 0.9378, 0.5805], ["O", 0.4052, 0.0288, 0.5538], ["Ga", 0.5816, 0.4979, 0.531], ["O", 0.2104, 0.151, 0.6662], ["O", 0.49, 0.1305, 0.8174], ["Si", 0.0417, 0.9112, 0.8627], ["Ga", 0.2621, 0.9699, 0.5371], ["Ga", 0.523, 0.2332, 0.852], ["O", 0.2098, 0.6663, 0.9239], ["O", 0.2513, 0.1968, 0.8338], ["O", 0.1308, 0.0551, 0.5396], ["O", 0.12, 0.6382, 0.5618], ["Ga", 0.3265, 0.8286, 0.6943], ["O", 0.323, 0.0567, 0.8799], ["O", 0.5449, 0.9484, 0.7761], ["O", 0.809, 0.108, 0.6388], ["O", 0.7242, 0.8302, 0.5376], ["O", 0.5341, 0.8213, 0.5829], ["O", 0.5054, 0.9238, 0.8479], ["O", 0.3611, 0.5376, 0.6802], ["O", 0.6266, 0.1991, 0.8918], ["O", 0.0796, 0.5509, 0.6266], ["O", 0.5533, 0.6065, 0.8606], ["Ga", 0.9849, 0.6363, 0.5932], ["Ga", 0.4236, 0.9353, 0.8991], ["O", 0.4234, 0.7722, 0.8837], ["Ga", 0.6867, 0.6191, 0.6353], ["O", 0.9383, 0.7816, 0.9608], ["Ga", 0.2264, 0.043, 0.8339], ["O", 0.3893, 0.8995, 0.4346], ["O", 0.1299, 0.9716, 0.6289], ["O", 0.0975, 0.7337, 0.4862], ["O", 0.6889, 0.1332, 0.9614], ["O", 0.1109, 0.6149, 0.9861], ["O", 0.6691, 0.0006, 0.5853], ["O", 0.9982, 0.8362, 0.7599], ["Ga", 0.1706, 0.8149, 0.6185], ["O", 0.5533, 0.1782, 0.5973], ["O", 0.9596, 0.9221, 0.8991], ["Si", 0.1257, 0.5724, 0.942], ["O", 0.5471, 0.8671, 0.4953], ["Ga", 0.4105, 0.8203, 0.4793], ["Ga", 0.6904, 0.3474, 0.8942], ["Ga", 0.0532, 0.0044, 0.5819], ["O", 0.4269, 0.491, 0.5148], ["O", 0.3892, 0.3771, 0.9805], ["O", 0.3305, 0.9574, 0.8041], ["O", 0.1975, 0.7626, 0.6689], ["O", 0.5015, 0.5084, 0.7966], ["O", 0.7032, 0.3168, 0.6111], ["O", 0.4049, 0.7097, 0.8012], ["Ga", 0.9423, 0.2363, 0.5587], ["O", 0.5254, 0.1621, 0.507], ["O", 0.8441, 0.3926, 0.4249], ["O", 0.806, 0.1547, 0.5563], ["O", 0.9442, 0.4255, 0.5017], ["O", 0.7447, 0.2401, 0.468], ["O", 0.9985, 0.0945, 0.6725], ["Ga", 0.712, 0.149, 0.6021], ["O", 0.9834, 0.3201, 0.9597], ["O", 0.4048, 0.2747, 0.8834], ["Si", 0.4744, 0.9959, 0.8102], ["O", 0.9036, 0.3811, 0.5754], ["O", 0.1651, 0.8584, 0.874], ["Ga", 0.1082, 0.8225, 0.7218], ["O", 0.3765, 0.4981, 0.9075], ["O", 0.6388, 0.5973, 0.0024], ["Ga", 0.4358, 0.3737, 0.9292], ["O", 0.5963, 0.3768, 0.8492], ["O", 0.4963, 0.3611, 0.6395], ["O", 0.7936, 0.5008, 0.9598], ["O", 0.1463, 0.8674, 0.5676], ["O", 0.3711, 0.6817, 0.4607], ["O", 0.5942, 0.4199, 0.9281], ["O", 0.1497, 0.7445, 0.8041], ["O", 0.1808, 0.5222, 0.4817], ["O", 0.2569, 0.7903, 0.7391], ["Ga", 0.8377, 0.3938, 0.6233], ["O", 0.9233, 0.301, 0.6511], ["Si", 0.5878, 0.1309, 0.9319], ["O", 0.9795, 0.5729, 0.4501], ["O", 0.7199, 0.5282, 0.8161], ["O", 0.4502, 0.164, 0.6794], ["O", 0.65, 0.6351, 0.6833], ["O", 0.3022, 0.0865, 0.4976], ["O", 0.9355, 0.6505, 0.7992], ["O", 0.9088, 0.005, 0.9655], ["Si", 0.4691, 0.0303, 0.6712], ["Si", 0.1263, 0.0455, 0.6694], ["Ga", 0.7816, 0.6549, 0.7973], ["Ga", 0.7087, 0.9437, 0.6933], ["Si", 0.6501, 0.7553, 0.5678], ["O", 0.189, 0.4475, 0.9508], ["Si", 0.6824, 0.8659, 0.4939], ["O", 0.5317, 0.6075, 0.6191], ["O", 0.1119, 0.9124, 0.9508], ["O", 0.6064, 0.5786, 0.4354], ["O", 0.6579, 0.7646, 0.8108], ["Ga", 0.6446, 0.5485, 0.9528], ["O", 0.6037, 0.8344, 0.7148], ["O", 0.7465, 0.8003, 0.4622], ["Si", 0.0144, 0.761, 0.7999], ["O", 0.0815, 0.0674, 0.4541], ["O", 0.4278, 0.9748, 0.6309], ["O", 0.0118, 0.5425, 0.9199], ["O", 0.8236, 0.8591, 0.671], ["Ga", 0.3405, 0.5348, 0.4728], ["O", 0.3831, 0.4368, 0.4346], ["Ga", 0.8147, 0.3802, 0.4748], ["O", 0.7248, 0.4529, 0.513], ["Ga", 0.1358, 0.2976, 0.9459], ["Ga", 0.1648, 0.7529, 0.5306], ["O", 0.1668, 0.6413, 0.4202], ["O", 0.4511, 0.75, 0.6721], ["O", 0.1475, 0.9611, 0.7035], ["O", 0.0003, 0.723, 0.7004], ["O", 0.4898, 0.2167, 0.9498], ["Ga", 0.8636, 0.8438, 0.622], ["O", 0.3539, 0.2468, 0.5469], ["O", 0.3228, 0.5401, 0.7538], ["O", 0.5055, 0.6552, 0.7391], ["Si", 0.2814, 0.4866, 0.7132], ["Si", 0.4313, 0.5997, 0.7722], ["Ga", 0.443, 0.6306, 0.9038], ["O", 0.1919, 0.4158, 0.5488], ["O", 0.3319, 0.4802, 0.5977], ["Si", 0.5556, 0.713, 0.7018], ["Ga", 0.4437, 0.7435, 0.618], ["O", 0.2928, 0.3497, 0.7153], ["O", 0.2993, 0.8327, 0.5163], ["O", 0.6196, 0.6371, 0.5488], ["Si", 0.5939, 0.507, 0.8305], ["O", 0.5385, 0.6655, 0.9451], ["Ga", 0.2818, 0.805, 0.7901], ["Ga", 0.8598, 0.4908, 0.5396], ["O", 0.0023, 0.7664, 0.6208], ["O", 0.5414, 0.0083, 0.9215], ["Ga", 0.8734, 0.7991, 0.7245]]}, "definitions": "The barrier for holes is the channel's valence edge less the insulator's, and that for electrons is the insulator's conduction edge less the channel's. By our own rule, the glass's valence edge passes over one filled level for every 20 anions, which in oxides usually puts it 0.2 to 0.7 eV under the highest, and with nitrogen can put it further. Its conduction edge passes over up to as many empty levels that are spread over fewer than ten atoms.", "run_times": ["r²SCAN and HSE06 on the channel's crystal in our DFT code (8 atoms): 279 s on 16 vCPUs (AMD EPYC).", "melt, quench and vibrations of the glass with PET-MAD, 6 runs (122 atoms): 1,129 to 1,487 s each on 4 vCPUs (Intel Xeon).", "r²SCAN relaxation of the glass in our DFT code, 6 runs (122 atoms): 143 to 1,063 s each on 16 vCPUs (AMD EPYC, Intel Xeon).", "levels of the glass in our DFT code, once with HSE06 and twice with dielectric-dependent PBE0, 6 runs (122 atoms): 358 to 1,308 s each on 16 vCPUs (AMD EPYC, Intel Xeon).", "melt and quench of the insulator on the channel with PET-MAD, 10 runs (267 atoms): 806 to 2,492 s each on 16 vCPUs (AMD EPYC, Intel Xeon).", "r²SCAN relaxation of the stack in our DFT code, 10 runs (267 atoms): 362 to 891 s each on 16 vCPUs (AMD EPYC, Intel Xeon)."]}